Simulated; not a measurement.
{"formula": "MgB12C2", "space_group": "Imma", "property": "point defect", "of": {"defect": "N on C's site"}, "method": {"name": "HSE06 supercell at one k-point, with the atoms held where r²SCAN left them after a search in PBEsol, and corrected for its size", "program": "VASP 6.6.1, with our DFT code for the band gap and the permittivities, and pydefect 0.10.1 for the correction"}, "notes": ["Charges from +1 to −1 were calculated, in a supercell of 120 atoms whose images lie 9.7 Å apart. There, at one mean-value k-point, away from Γ, VASP relaxed eleven defect structures with PBEsol, and then, with r²SCAN, the best at each charge that the defect held. A relaxation stops, often at its first step in the second functional, once it is predicted to gain under 4 meV more in the first or 8 meV in the second, and that gain is counted. One that runs out of steps may have up to 50 meV left. The size correction (after Kumagai and Oba) uses a static permittivity of 10.1 to 14.4 by axis.", "Only the nearest neighbours are listed, so longer bonds may be left out.", "The remaining notes are on the crystal's structure and ground state.", "The gap in r²SCAN is typically 20 to 30% too narrow, by our tests."], "caution": "Some of these results are doubtful; see the notes after them.", "values": {"host_band_gap_eV": 2.94, "stable_charges": [1, 0, -1], "transition_levels": [{"charges": "+1/0", "above_valence_band_eV": 1.73, "below_conduction_band_eV": 1.21}, {"charges": "0/-1", "above_valence_band_eV": 2.56, "below_conduction_band_eV": 0.38}]}, "structure": {"cell": {"a": 5.603, "b": 9.802, "c": 7.916}, "sites": [["Mg", "4e", 0, 0.25, 0.1379], ["B", "8h", 0, 0.0936, 0.6814], ["B", "8h", 0, 0.1671, 0.4794], ["B", "16j", 0.1615, 0.0641, 0.3396], ["B", "16j", 0.2396, 0.085, 0.948], ["C", "8h", 0, 0.1619, 0.871]], "relaxed_in": "r²SCAN", "starting_structure": "a calculated one from the Materials Project"}, "ground_state": {"method": "r²SCAN", "program": "our DFT code", "energy_above_hull_meV_per_atom": 0, "magnetic_order": "none"}, "notes_on_the_results": {"notes": ["VASP then ran HSE06 on three of the defect's structures and on the perfect cell, with the atoms held. Those are the states that were stable in r²SCAN or might become so, and the hybrid hasn't tested any other charge. The valence-band top is the perfect cell's highest level, moved by r²SCAN's step from its k-point to the true top, and the gap of 2.9 eV is HSE06's by our DFT code.", "As the Fermi level rises through the gap, the defect's charge goes from +1 to 0, then −1. (+1/0) lies 1.73 eV above the valence-band top and 1.21 eV below the conduction-band bottom. (0/−1) lies 2.56 eV above the valence-band top and 0.38 eV below the conduction-band bottom.", "Counting from the valence-band top, the study from r²SCAN's energies, in the same gap, has (+1/0) at 1.66 eV; (0/−1) at 2.63 eV.", "At a charge of +1, it has 3 B at 1.62 Å and 1 C at 1.82 Å, where C had 3 B at 1.65 Å and 1 C at 1.73 Å. At a charge of 0, with one unpaired electron and 50% of the atoms' spin on one C, it has 3 B at 1.53 Å, where C had 3 B at 1.65 Å and 1 C at 1.73 Å (of which 1 C is now 2.47 Å away), and lies 0.4 Å off the site. At a charge of −1, it has 3 B at 1.49 to 1.52 Å, where C had 3 B at 1.65 Å and 1 C at 1.73 Å (of which 1 C is now 2.58 Å away), and lies 0.5 Å off the site.", "HSE06 often makes so wide a gap too narrow, by a few tenths of an eV or, in the widest, by over 2 eV, so levels may lie further from one edge or both than is given, and one just inside the true gap may be missed."], "on_the_method": {"known_error": "Twenty donors' levels were 0.13 eV from measured ones on average, but the eight deeper than 0.1 eV were 0.3 off and the worst 1.2."}}, "run_times": {"this_property": ["Our DFT code, r²SCAN single point (30 atoms, 45 k-points): 6 s on 4 vCPUs (AMD EPYC).", "Our DFT code, HSE06 single point with band energies (30 atoms, 45 k-points, bands at 8 k-points): 70 s on 16 vCPUs (AMD EPYC).", "Our DFT code, r²SCAN single point with band energies (30 atoms, 75 k-points, bands at 4 k-points): 7 s on 4 vCPUs (AMD EPYC).", "Our DFT code, r²SCAN DFPT Γ-point phonons, permittivity and Born charges with their ground state (30 atoms, 75 k-points, further k-points of its own for the field's response): 52 s on 16 vCPUs (AMD EPYC).", "pydefect, finite-size charge corrections, 12 runs: 2 to 3 s each on 4 vCPUs, summing to 32 s.", "Its runs, timed or not, include those on the perfect crystal, and the semilocal search for the defect's structures."]}}